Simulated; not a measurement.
{"formula": "Mg4Pt2GaSi", "space_group": "P-6m2", "property": "orbital make-up of the electronic states", "method": {"name": "r²SCAN, with Löwdin's projections of the states", "program": "our DFT code", "known_error": "In our tests on 61 crystals, our DFT code and VASP agreed within 0.05 eV on a centre and 1 point on a share nine times in ten, but another choice of orbitals often changes a share by 10 to 60% of itself, and typically moves a centre by 0.1 eV, or by 0.3 for an early metal's d and 0.7 for a metal's p."}, "notes": ["Our DFT code projects the states on free atoms' orbitals, made orthogonal by Löwdin's method, and our own script averages over energy, so counts and shares are approximate.", "A shell's centre is the mean energy of the middle 80% of its filled states, over all its element's atoms, and its marks are the means around their 10% and 90% points. Its count includes its share of the bonds, so a formally empty shell has one too.", "Energies are from the Fermi level, and states are counted down to −12 eV, or −17 for Ga 4s, Ga 4p and Si 3p. A shell may have gaps between its marks, so its centre is a mean and needn't be a level. Weight in a distant band can pull a mark far out, and the centre too.", "Densities of states are of both spins, and are converged to about 5%, except beside narrow peaks and in dips. Those at the Fermi level are averaged over about 0.1 eV, so beside a steep edge they take in its tail.", "The rest of the states lies in shells that aren't named, such as most elements' outer s, or in no orbital, as between the atoms. Most metals' empty p shells aren't projected on, so their neighbours' counts and shares take in part of that weight.", "These states are calculated without spin–orbit coupling, which would split Pt 5d."], "structure": {"cell": {"a": 4.313, "c": 8.58}, "sites": [["Mg", "2g", 0, 0, 0.3313], ["Mg", "2h", "1/3", "2/3", 0.1626], ["Pt", "1a", 0, 0, 0], ["Pt", "1d", "1/3", "2/3", 0.5], ["Ga", "1e", "2/3", "1/3", 0], ["Si", "1f", "2/3", "1/3", 0.5]], "relaxed_in": "r²SCAN", "starting_structure": "a calculated one from the Open Quantum Materials Database"}, "values": {"filled_shells": {"Pt 5d": {"electrons_per_atom": 9.2, "centre_eV": -4.26, "lower_mark_eV": -5.6, "upper_mark_eV": -2.7}, "Ga 4s": {"electrons_per_atom": 1.5, "centre_eV": -7.01, "lower_mark_eV": -9.3, "upper_mark_eV": -1.9}, "Ga 4p": {"electrons_per_atom": 3.1, "centre_eV": -3.35, "lower_mark_eV": -6.3, "upper_mark_eV": -0.7}, "Si 3p": {"electrons_per_atom": 3.6, "centre_eV": -3.78, "lower_mark_eV": -6.6, "upper_mark_eV": -0.9}}, "states_at_the_fermi_level_per_eV_per_atom": 0.15, "mean_states_per_eV_per_atom_in_ranges_from_the_fermi_level": {"−1.5 to 0 eV": 0.32, "−0.3 to 0 eV": 0.15, "0 to 0.3 eV": 0.16, "0 to 1.5 eV": 0.21}, "shares_at_the_fermi_level_percent": {"Ga 4p": 25, "Si 3p": 23, "Pt 5d": 18, "Ga 4s": 3, "the rest": 30}, "states_at_the_fermi_level_per_eV_per_atom_of_its_element": {"Pt 5d": 0.11, "Ga 4s": 0.041, "Ga 4p": 0.3, "Si 3p": 0.28}}, "ground_state": {"method": "r²SCAN", "program": "our DFT code", "energy_above_hull_meV_per_atom": 0, "magnetic_order": "none"}, "notes_on_the_results": {"notes": ["Within 1.5 eV of the Fermi level the density of states, per eV and atom and averaged over about 0.1 eV, is highest (0.47) at −1.05 eV. Within 1.5 eV of the Fermi level it is lowest (0.15) at −0.10 eV."]}, "run_times": {"this_property": ["Our DFT code, r²SCAN single point with density of states (8 atoms, 400 k-points, 2,592-point k-mesh for the density of states): 40 s on 4 vCPUs (AMD EPYC)."]}}